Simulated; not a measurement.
{"formula": "K3NaPo2", "space_group": "Ibam", "property": "orbital make-up of the electronic states", "method": {"name": "r²SCAN+rVV10, with Löwdin's projections of the states", "program": "our DFT code", "known_error": "In our tests on 61 crystals, our DFT code and VASP agreed within 0.05 eV on a centre and 1 point on a share nine times in ten, but another choice of orbitals often changes a share by 10 to 60% of itself, and typically moves a centre by 0.1 eV, or by 0.3 for an early metal's d and 0.7 for a metal's p."}, "notes": ["Our DFT code projects the states on free atoms' orbitals, made orthogonal by Löwdin's method, and our own script averages over energy, so counts and shares are approximate.", "A shell's centre is the mean energy of the middle 80% of its filled states, over all its element's atoms, and its marks are the means around their 10% and 90% points. Its count includes its share of the bonds, so a formally empty shell has one too.", "Energies are from the valence-band top, and states are counted down to −17 eV. A shell may have gaps between its marks, so its centre is a mean and needn't be a level. Weight in a distant band can pull a mark far out, and the centre too.", "The shares of the highest filled and the lowest empty state are means over any states that are degenerate with them. Those within 0.3 eV can differ, since a flatter band nearby can outweigh that state.", "These states are calculated without spin–orbit coupling, which would split Po 6p.", "The remaining notes are on the crystal's structure and ground state.", "Nearly all the compounds of Po from which the hull is built are copies of like elements' compounds, so a missing competing phase is likelier than usual.", "Without spin–orbit coupling, the gap in r²SCAN+rVV10 of a compound of Pb, Bi or Po can be far wider than the real one, as it is in PbTe and Bi₂Te₃.", "With spin–orbit coupling a gap in r²SCAN+rVV10 is usually too narrow, so it needn't be nearer the real one than the gap without."], "caution": "Some of these results are doubtful; see the notes after them.", "values": {"filled_shells": {"K 3p": {"electrons_per_atom": 6.0, "centre_eV": -13.92, "lower_mark_eV": -14.0, "upper_mark_eV": -13.8}, "Po 6p": {"electrons_per_atom": 5.3, "centre_eV": -0.56, "lower_mark_eV": -1.3, "upper_mark_eV": -0.1}}, "shares_within_0.3_eV_of_the_valence_band_top_percent": {"Po 6p": 96, "the rest": 4}, "shares_within_0.3_eV_of_the_conduction_band_bottom_percent": {"Po 6p": 7, "the rest": 93}, "shares_of_the_highest_filled_state_percent": {"Po 6p": 97, "the rest": 3}, "shares_of_the_lowest_empty_state_percent": {"Po 6p": 1, "the rest": 99}}, "structure": {"cell": {"a": 7.496, "b": 17.572, "c": 7.317}, "sites": [["K", "4a", 0, 0, 0.25], ["K", "8j", 0.2432, 0.3207, 0], ["Na", "4b", 0.5, 0, 0.25], ["Po", "8j", 0.2269, 0.6194, 0]], "relaxed_in": "r²SCAN+rVV10", "starting_structure": "a guess, made by putting other elements into another crystal's structure, with its cell estimated from like compounds, by learned potentials and a fit to DFT's volumes"}, "ground_state": {"method": "r²SCAN+rVV10", "program": "our DFT code", "energy_above_hull_meV_per_atom": 36, "magnetic_order": "none"}, "notes_on_the_results": {"notes": ["The highest energy at which K 3p holds most of the states is −13.69 eV, and the next band begins 2.50 eV above that.", "The rest of the states lies in shells that aren't named, such as most elements' outer s, or in no orbital, as between the atoms. At the conduction-band bottom it is so large that the named shells are a poor description. Most metals' empty p shells aren't projected on, so their neighbours' counts and shares take in part of that weight."]}, "run_times": {"this_property": ["Our DFT code, r²SCAN+rVV10 single point with density of states (12 atoms, 4×4×4 k-mesh, 8×8×8 k-mesh for the density of states): 51 s on 16 vCPUs (Intel Xeon)."]}}